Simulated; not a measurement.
{"formula": "Nd4InSbS9", "space_group": "P4_32_12", "property": "relaxed structure and ground state", "method": {"name": "optB88-vdW", "program": "VASP 6.6.1", "in_general": "The crystal is relaxed with density functional theory in VASP, a plane-wave PAW code, using optB88-vdW, a nonlocal van der Waals functional, with spin. DFT starts from a learned potential's guess (PET-MAD or PET-OMat) where that lies near the starting structure, and from the starting structure too where the guess goes far. A few collinear magnetic orders are tried wherever a moment survives, and the relaxation keeps the starting symmetry unless such an order lowers it. All this is at 0 K, for perfectly ordered crystals, without zero-point energy, spin–orbit coupling or a Hubbard U. VASP gives the energies, forces and stresses, and our own optimiser moves the atoms and the cell, with the stress corrected for the finite cutoff.", "caveats": ["Holding 4f in the core can leave false steps in formation energy against La and Lu, which keep it in the valence. We haven't measured them in optB88-vdW. A frozen 4f shell overstates the lanthanides' contraction. In our r²SCAN tests against measured cells, insulators' volumes were typically 2% too large with Pr or Nd and 1 to 2% too small with Dy to Tm, against 0.5% too large with Y, La or Lu.", "Our PAW files hold the 4f electrons of Nd in the core, as those of a trivalent ion, so its 4f moments and levels are left out unless a method treats that shell by name."]}, "notes": ["Nd is calculated as trivalent, with its 4f electrons held in the core, so their moment and levels are left out.", "Holding 4f in the core can leave false steps in formation energy against La and Lu, which keep it in the valence. We haven't measured them in optB88-vdW. A frozen 4f shell overstates the lanthanides' contraction. In our r²SCAN tests against measured cells, insulators' volumes were typically 2% too large with Pr or Nd and 1 to 2% too small with Dy to Tm, against 0.5% too large with Y, La or Lu."], "structure": {"cell": {"a": 10.175, "c": 28.082}, "sites": [["Nd", "8b", 0.0007, 0.2334, 0.3003], ["Nd", "8b", 0.0112, 0.3492, 0.4471], ["Nd", "8b", 0.0569, 0.7268, 0.593], ["Nd", "8b", 0.0595, 0.2748, 0.5885], ["In", "8b", 0.0122, 0.7958, 0.454], ["Sb", "8b", 0.0091, 0.1423, 0.8062], ["S", "4a", 0.1981, 0.1981, 0], ["S", "4a", 0.8192, 0.8192, 0], ["S", "8b", 0, 0.4958, 0.7815], ["S", "8b", 0.0046, 0.6017, 0.4007], ["S", "8b", 0.0041, 0.9891, 0.3985], ["S", "8b", 0.0114, 0.1773, 0.7115], ["S", "8b", 0.0211, 0.8109, 0.6998], ["S", "8b", 0.1755, 0.7016, 0.8734], ["S", "8b", 0.19, 0.2981, 0.3718], ["S", "8b", 0.1993, 0.7941, 0.9928]], "relaxed_in": "optB88-vdW", "starting_structure": "a measured one from the Crystallography Open Database", "before_relaxation": {"space_group": "P4_32_12", "cell": {"a": 10.072, "c": 27.829}, "sites": [["Nd", "8b", 0.0016, 0.233, 0.3007], ["Nd", "8b", 0.0103, 0.3494, 0.4472], ["Nd", "8b", 0.0562, 0.7277, 0.5924], ["Nd", "8b", 0.0597, 0.2756, 0.5883], ["In", "8b", 0.013, 0.7957, 0.4531], ["Sb", "8b", 0.0092, 0.1414, 0.8054], ["S", "4a", 0.193, 0.193, 0], ["S", "4a", 0.8165, 0.8165, 0], ["S", "8b", 0.001, 0.4967, 0.7814], ["S", "8b", 0.0036, 0.6021, 0.401], ["S", "8b", 0.0047, 0.9904, 0.3989], ["S", "8b", 0.0099, 0.1771, 0.7112], ["S", "8b", 0.02, 0.812, 0.7003], ["S", "8b", 0.1766, 0.7015, 0.8736], ["S", "8b", 0.1899, 0.2981, 0.372], ["S", "8b", 0.1975, 0.7934, 0.9943]]}}, "values": {"volume_Å3_per_atom": 24.23, "density_g_per_cm3": 5.04, "formation_energy_eV_per_atom": -1.67, "band_gap_eV": 2.14, "least_direct_gap_eV": 2.15, "magnetic_order_without_4f_moments": "none"}, "measured": ["The calculation began from the structure of COD 4117408 (Zhao et al., Journal of the American Chemical Society, 2012, doi:10.1021/ja2109008)."], "notes_on_the_results": {"notes": ["Relaxed Nd₄InSbS₉: space group P4_32_12, 120 atoms in the primitive cell, 24.23 Å³ per atom, 5.04 g/cm³", "Neighbours: Nd1 has 8 S (6 at 2.81 to 2.91 and 2 at 3.46 Å) [1 more S at 3.71 Å]. Nd2 and Nd4 have 7 S (6 at 2.81 to 2.93 and 1 at 3.60 to 3.63 Å) [more S from 3.71 Å]. Nd3 has 8 S (7 at 2.81 to 3.14 and 1 at 3.76 Å). In has 4 S at 2.47 to 2.51 Å [InS₄ tetrahedron, angles 104 to 114°]. Sb has 4 S at 2.48 to 2.92 Å [SbS₄, all to one side, with angles of 78 to 160°]. S1 has 2 In at 2.50 Å (108° apart) and 4 Nd (2 at 3.46 and 2 at 3.76 Å). S2 has 4 Nd (2 at 2.85 and 2 at 2.93 Å). S3 and S9 have 4 Nd at 2.81 to 2.93 Å. S4 has 1 In at 2.48 Å and 3 Nd (2 at 2.88 and 1 at 2.90 Å). S5 has 1 In at 2.51 Å, 2 Nd at 2.87 and 2.91 Å and 1 Sb at 2.92 Å. S6 has 2 Sb at 2.51 and 2.68 Å and 3 Nd (1 at 2.91, 1 at 3.60 and 1 at 3.63 Å). S7 has 1 Sb at 2.48 Å and 3 Nd (1 at 2.87, 1 at 2.90 and 1 at 3.14 Å). S8 has 4 Nd (3 at 2.81 and 1 at 2.86 Å). S10 has 1 In at 2.47 Å and 3 Nd (1 at 2.89, 1 at 2.95 and 1 at 3.46 Å). The shortest Nd–Sb distance is 3.83 Å, Sb–Sb 3.84 Å and Nd–In 3.97 Å.", "Formation energy: −1.670 eV per atom, from double hcp Nd (space group P6_3/mmc), tetragonal In (space group I4/mmm), rhombohedral Sb (space group R-3m) and orthorhombic S₈ (space group Fddd).", "Magnetism: no moments survive from a start with parallel spins. Nd's 4f moment is left out, since its 4f electrons are held in the core.", "Band gap (optB88-vdW): 2.14 eV, indirect, from Γ to M. The least direct gap is 2.15 eV, at Γ."]}, "run_times": {"this_calculation": ["The learned potential PET-OMat, first guess at the structure, which DFT may not use (120 atoms): 18 s on 4 vCPUs (Intel Xeon).", "VASP, optB88-vdW single point, 2 runs (120 atoms): 2.6 h (4 k-points, spin-polarised, light settings) and 2.8 h (18 k-points) on 32 vCPUs.", "The learned potential PET-OMat, finite-difference Hessian to precondition DFT's relaxation (120 atoms): 34 s on 4 vCPUs (AMD EPYC).", "VASP, optB88-vdW relaxation (120 atoms, 4 k-points, 4 steps): 3.5 h on 32 vCPUs (AMD EPYC).", "VASP, optB88-vdW single point with band energies (120 atoms, 9 k-points, bands at 24 k-points): 7.6 h on 32 vCPUs (AMD EPYC).", "Together these used 529 vCPU-hours."]}}